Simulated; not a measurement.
{"formula": "PtS", "space_group": "P4_2/mmc", "property": "the gap in a hybrid that is tuned to an exact condition in this crystal", "method": {"name": "an optimally tuned hybrid, starting from the crystal as relaxed in r²SCAN", "program": "Our DFT code; Quantum ESPRESSO 7.5 and the patched development version 8.0dev_s227 for the tuning; Wannier90 4.0.3", "run_in": "an optimally tuned hybrid with spin–orbit coupling", "in_general": "It is a PBE-based variant of Wing et al.'s hybrid (arXiv:2012.03278). Exact exchange has a share 1/ε∞ at long range. At short range it is tuned until removing an electron from a valence Wannier function costs its level's depth. Elements beyond Ni bring spin–orbit coupling. On 16 simple solids' measured cells, ours missed measured gaps by 0.13 eV on average, 0.4 at worst, allowing for omitted zero-point motion. Quantum ESPRESSO gives the energies, Wannier90 the function, pydefect the images' term and our DFT code the bands. Our own scripts find the share and the function's level and spread, and take spin–orbit coupling and off-mesh edges from a simpler hybrid.", "caveats": ["With r²SCAN's permittivity in place of a hybrid's, this version's gaps lay 0.1 eV under the published method's on average in 16 solids, and 0.3 eV under at most."]}, "notes": ["The crystal as relaxed in r²SCAN was calculated, with no atom moved, in a hybrid based on PBE whose share of exact exchange changes smoothly with the distance between electrons, from one value to another, and is half-way at 1.3 Å. That distance, set by a range parameter of 0.2 per bohr, is held fixed. Quantum ESPRESSO and Wannier90 tuned the share, and our DFT code gave the bands.", "None of the solids behind this hybrid's stated error has an element beyond Ba, so its error here may be larger."], "structure": {"cell": {"a": 3.495, "c": 6.112}, "sites": [["Pt", "2c", 0, 0.5, 0], ["S", "2e", 0, 0, 0.25]], "relaxed_in": "r²SCAN", "starting_structure": "a measured one from the Crystallography Open Database"}, "values": {"band_gap_by_the_optimally_tuned_hybrid_in_eV": 1.35, "excess_of_the_least_direct_gap_over_the_band_gap_by_the_optimally_tuned_hybrid_in_eV": 0.13, "tuned_share_of_exact_exchange_at_short_range_in_%": 21.3, "spread_of_the_Wannier_function_that_it's_tuned_on_in_Å²": 1.51}, "notes_on_the_results": {"notes": ["At long range the share is 7.8%, the inverse of the electronic permittivity, which by perturbation theory in r²SCAN is 12.8, the mean of the principal values 11.0, 11.0 and 16.4.", "The share at short range was tuned on a Wannier function of the topmost isolated valence bands (7 per formula unit). Of the functions nearest to Pt, which make up 73% of the levels near the valence top, it had the highest mean level in a first trial. Its centre is at Pt, and its spread is 1.51 Å².", "In exact theory, taking an electron out of the highest filled level costs just that level's depth. A solid's bands are too spread out to show whether a hybrid obeys this, so it is asked of the function. In a cell of 40 atoms, with 0.18 eV added for the hole's periodic images, taking the electron out cost 0.07 eV more than the depth at a share of 19%, and 0.06 eV less than the depth at a share of 23%. A straight line through those gives the tuned share, 21.3%. An error of a tenth in the images' term would move that by 0.6 points.", "Band gap in the tuned hybrid, with spin–orbit coupling: 1.35 eV, indirect, from M to a point near k = (0.26, 0, 0.5). The least direct gap is 1.48 eV, at M. Without the coupling the band gap is 1.51 eV. Here k is in the reciprocal axes of the conventional cell."]}, "run_times": {"this_calculation": ["Our DFT code, r²SCAN DFPT permittivity and Born charges with their ground state (4 atoms, 486 k-points, 800-point k-mesh for the field's response in a reduced basis): 3.7 min on 4 vCPUs (Intel Xeon).", "pydefect, image-charge correction: 2 s on 4 vCPUs (AMD EPYC).", "Our DFT code, PBE-based global hybrid single point (4 atoms, 216 k-points): 9 s on 16 vCPUs (AMD EPYC).", "Our DFT code, PBE-based global hybrid single point with band energies (4 atoms, 216 k-points, bands at 3 k-points): 25 s on 16 vCPUs (AMD EPYC).", "Our DFT code, range-separated hybrid single point (4 atoms, 216 k-points): 7 s on 16 vCPUs (AMD EPYC).", "Our DFT code, r²SCAN+SOC single point with band energies (4 atoms, 150 k-points, with a search for the band edges over many further k-points): 26 s on 4 vCPUs (AMD EPYC).", "Our DFT code, PBE-based global hybrid+SOC single point with band energies (4 atoms, 216 k-points, bands at 1 k-point): 41 s on 16 vCPUs (AMD EPYC)."]}}